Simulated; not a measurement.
{"formula": "Sr28In11", "space_group": "Imm2", "property": "magnetic moments under pressure", "method": {"name": "r²SCAN, from cells of slightly less and more volume with the shape and atoms relaxed, at 0 K", "program": "dft", "known_error": "In our tests of r²SCAN on three strongly magnetic metals, the net moment's fall with pressure was within 12% of the measured one in two of them, but three times too small in YFe₂, and in 29 crystals whose d ln m/d ln V was 1 or more, another meta-GGA found no magnetic order in half, and typically differed by a factor of two in the rest."}, "caution": "Some of these results are doubtful; see the notes after them.", "structure": {"cell": {"a": 5.821, "b": 67.354, "c": 8.227}, "sites": [["Sr", "2a", 0, 0, 0], ["Sr", "2b", 0, 0.5, 0.1852], ["Sr", "4d", 0, 0.0437, 0.6195], ["Sr", "4d", 0, 0.0596, 0.0727], ["Sr", "4d", 0, 0.1175, 0.7717], ["Sr", "4d", 0, 0.1369, 0.2123], ["Sr", "4d", 0, 0.1761, 0.8349], ["Sr", "4d", 0, 0.2243, 0.2207], ["Sr", "4d", 0, 0.2377, 0.7536], ["Sr", "4d", 0, 0.2942, 0.0751], ["Sr", "4d", 0, 0.3178, 0.6507], ["Sr", "4d", 0, 0.3532, 0.0331], ["Sr", "4d", 0, 0.4038, 0.6582], ["Sr", "4d", 0, 0.4169, 0.1335], ["Sr", "4d", 0, 0.4702, 0.7857], ["In", "2a", 0, 0, 0.4089], ["In", "4d", 0, 0.091, 0.4069], ["In", "4d", 0, 0.1799, 0.4267], ["In", "4d", 0, 0.2733, 0.4581], ["In", "4d", 0, 0.3605, 0.4385], ["In", "4d", 0, 0.457, 0.3886]], "relaxed_in": "r²SCAN", "starting_structure": "a measured one from the Crystallography Open Database"}, "values": {"log_moment_slope_with_log_volume": null, "hydrostatic_bulk_modulus_GPa": null}, "ground_state": {"method": "r²SCAN", "program": "dft", "energy_above_hull_meV_per_atom": 0, "magnetic_order": "ferromagnetic", "kind_of_order_is_decided_in_this_method": false}, "notes_on_the_results": {"notes": ["Under pressure the cell's shape doesn't follow smoothly, so the numbers that follow may be far off, and don't count as results. With 2% less and more volume (steps of 0.02 in ln V), and the shape and atoms relaxed, in the same magnetic order, the pressure changes by +0.43 and −0.39 GPa, which is a bulk modulus of 20.6 GPa. Each 1% of volume changes a by 0.31%, b by 0.39% and c by 0.31%. The moments are too weak for a slope, at 0.000 μB per atom. From the squeezed cell to the stretched one, the integral of the spin density's size is 0.000, 0.000 and 0.132 μB per atom.", "Its elastic constants didn't settle whether the structure is mechanically stable, and these results are for it with its symmetry kept.", "The remaining notes are on the crystal's structure and ground state.", "The magnetic order is undecided, since a rougher run with opposed spins, which are slight within the atomic spheres, ended near or below parallel spins and wasn't followed up. DFT often gives a metal weak moments that the real one lacks, so this one's may not be real."]}, "run_times": {"this_property": ["r²SCAN relaxation in a fixed cell, 13 runs (39 atoms, 81 k-points, spin-polarised): from 64 min (3 steps) to 3.0 h (6 steps) on 16 vCPUs (AMD EPYC), summing to 28 h.", "r²SCAN relaxation in a fixed cell, 3 runs (39 atoms, 81 k-points, spin-polarised): from 1.9 h (3 steps) to 3.5 h (5 steps) on 32 vCPUs (Intel Xeon), summing to 7.9 h.", "r²SCAN relaxation in a fixed cell, with its SCF unconverged, 3 runs (39 atoms, 81 k-points, spin-polarised): 61 to 92 min each on 16 vCPUs (AMD EPYC), summing to 3.9 h.", "Together these used 762 vCPU-hours."]}}